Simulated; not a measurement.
{"film": "amorphous In₂O₃", "defect": "one added H", "method": "Plane-wave PAW DFT in VASP 6.6.1, with the potentials In_d, Ga_d_GW, Zn, O and H, at 450 eV, in a periodic amorphous cell of about 72 metal atoms, made self-consistent at the one k-point (¼, ¼, ¼). Each run begins with a rough one in PBEsol, which in a charged cell gives a BRMIX warning, as it starts from neutral atoms. Every run is a single point at a structure that r²SCAN relaxed in our DFT code, in a cell that a learned potential had quenched. A defect's structure is a minimum from a search about one site. It needn't be the lowest there, nor its charge the stable one. The cell has one defect for about 100 O, and a uniform background cancels any charge. Its O are matched to the perfect film's by the least movement, which also names any vacant site, and a distance from the defect is from the nearest of that site and its H. r²SCAN and LAK are meta-GGAs, and HSE06 is a screened hybrid. A shift is a core electron's binding energy, as XPS sees it, less its element's mean in the perfect cell. An initial-state shift has no hole, and is that of the depth of r²SCAN's 1s level, for the metals too. A shift with the hole comes from the cost in total energy of taking an electron from one atom's O 1s, In 3d, Ga 2p or Zn 2p shell and out of the cell, while the valence electrons relax, without spin, and the atoms and the other core electrons are held. That cost less the 1s level's depth is set against its mean over eight O, or two atoms of that metal, drawn at random from the perfect cell, and the difference is added to the initial-state shift. A defect's cell is aligned with the perfect one on the levels of the half of the atoms that lie furthest from the defect. The atoms described are any hydroxyl's O, the nearest metal to any H on metal and, where electrons are trapped, the nearby metal or pair of metals whose spheres gain most s electrons in r²SCAN. Beside an H, those must also match the metals that hold the electrons in our DFT code. If that leaves no O or no metal, the most changed one is added, which is that within 4 Å whose 1s level the defect moves most, up or down. In, Ga and Zn count as bonded to O within 2.65, 2.35 and 2.5 Å, and to H within 2.45, 2.2 and 2.25, and H to O within 1.3.", "film's_making": "The film is modelled by 7 cubic, periodic and stoichiometric cells of 180 atoms, with no surface and no hydrogen of their own. A learned potential cooled each from a melt, at 30 K/ps from 1,900 to 700 K, at no pressure. Most compositions were cooled more slowly, but those like this one then tend to crystallise. 5 more of this film's cells were dropped for beginning to crystallise. r²SCAN relaxed the cells to zero pressure, though a cube keeps a shear stress of about 1 GPa, and aged them: it put a vacancy (neutral, and +2) or a proton at each O, or a hydride beside each metal atom, relaxed, undid that and relaxed again, and kept any form that was over 0.04 eV lower with no O–O or metal–metal bond. A wider search can still find lower ones. A sputtered or ALD film isn't made so, and its structure may differ.", "known_errors": "An initial-state shift can have the wrong sign beside a defect: in our first 450 or so defects, r²SCAN's hole added 0.4 to 1.0 eV at a hydroxyl, and took 0.3 to 1.0 eV from a metal with trapped electrons, 0.2 ± 0.1 from a hydride's metal and 0.1 ± 0.2 from an O beside a vacancy. Beside a charged defect that was alone, with no free carriers, the shifts would be roughly 0.2 eV higher for each positive charge and lower for each negative one, which can be 100% of them, and that isn't added. The few drawn atoms leave the zero of the shifts with a hole unsure by about 0.04 eV, or 8% of a shift of 0.5 eV. In five defects' cells, a cutoff of 600 eV or four k-points moved r²SCAN's shifts by at most 0.01 eV, or 2% of their mean size. Between gases, such shifts were within about 5% of those of PySCF with all electrons, though each metal had only two or three gases. No larger cell was tried, and no second code has repeated a film.", "lab_check": "Against hydroxyls' measured O 1s shifts in eight crystalline hydroxides and oxyhydroxides, r²SCAN's were 14% (0.16 eV) off on average, mostly too small, which passes our bar of 25%. LAK's and HSE06's were 12% off. In amorphous InGaZnO₄, ZnGa₂O₄ and ZnAl₂O₄, seven separations of O 1s from a metal's line, less the same in that metal's own oxide, were 92% (0.23 eV) off in r²SCAN, which misses that bar, though the sources themselves scatter by 0.1 to 0.3 eV. The shifts of metal–metal bonds in GaSe and InSe had the right sign and were 33% too small, but are too few for a test. No shift at a vacancy or a hydride was checked.", "series": "XPS shifts: added H atoms in amorphous In₂O₃", "cell": {"name": "cell 3, site 165", "atoms_with_no_defect": "In72 O108", "side_Å": 13.46, "film's_density_g/cm³": 6.77}, "charge": "−1", "hydrogen_is": "a hydroxyl", "atoms_within_4_Å_of_the_defect_or_described_below,_by_their_numbers_in_this_cell,_xyz_in_Å": "H 180: 0.00 0.00 0.00; O 98: 0.48 -0.85 -0.17; O 165: -0.29 1.47 -0.78; In 57: 0.15 -0.12 -2.23; In 43: 0.86 2.07 0.93; In 59: -0.85 -2.05 1.11; O 131: -2.36 -0.71 0.55; O 135: 2.06 0.47 2.00; In 0: 2.64 -1.35 0.63; O 150: -0.70 1.91 2.39; O 124: -1.27 -0.64 3.04; O 84: 1.20 -2.58 1.80; O 158: 2.00 0.66 -2.66; In 8: -2.69 0.82 1.90; O 89: -1.04 -1.74 -2.74; In 71: -1.39 3.26 -0.94; O 116: -0.37 -3.74 -0.20; O 103: 2.38 2.91 -0.17; O 146: -3.06 2.29 0.27; In 23: 0.25 0.63 3.85; In 34: 2.89 -2.82 -1.80", "about_this_form": ["In r²SCAN this form's highest filled level lies over the conduction edge or within 0.3 eV of it, so in a larger cell the band may take its electrons.", "Its H is bonded as at charge +1, and metals nearby trap the two further electrons. Except in Ga-rich films with no In, such forms nearly always lie over their site's form at +1 in HSE06, even with the Fermi level at the conduction edge."], "atoms": [{"line": "O 1s of atom 98", "is": "a hydroxyl's O", "neighbours_(and_how_many_O_each_metal_has)": "In at 2.20 Å (6 O), In at 2.21 Å (5 O), In at 2.36 Å (5 O); H at 0.989 Å", "from_the_defect_Å": 0.99, "in_the_perfect_film": "In at 2.08 Å (5 O), In at 2.15 Å (5 O), In at 2.22 Å (5 O)", "moved_from_there_Å": 1.6, "initial-state_shift_in_r²SCAN_eV": 0.73, "of_which_the_change_from_the_perfect_film_eV": 0.51, "shift_with_the_hole_eV": {"r²SCAN": 1.25, "LAK": 1.36, "HSE06": 1.23}}, {"line": "In 3d of atom 34", "is": "a metal with a share of the trapped electrons", "neighbours": "O at 2.16, 2.20, 2.27 and 2.33 Å; nearest metal In at 2.85 Å", "from_the_defect_Å": 4.42, "in_the_perfect_film": "O at 2.08, 2.09, 2.14, 2.20 and 2.23 Å; nearest metal In at 3.09 Å", "moved_from_there_Å": 0.24, "s_electrons_gained_in_r²SCAN": 0.17, "initial-state_shift_in_r²SCAN_eV": 0.26, "of_which_the_change_from_the_perfect_film_eV": -0.04, "shift_with_the_hole_eV": {"r²SCAN": -0.4, "LAK": -0.44, "HSE06": -0.48}}, {"line": "In 3d of atom 0", "is": "a metal with a share of the trapped electrons", "neighbours": "O at 2.15, 2.23, 2.24, 2.36 and 2.36 Å; nearest metal In at 2.85 Å", "from_the_defect_Å": 3.03, "in_the_perfect_film": "O at 2.08, 2.15, 2.15, 2.20 and 2.24 Å; nearest metal In at 3.24 Å", "moved_from_there_Å": 0.22, "s_electrons_gained_in_r²SCAN": 0.05, "initial-state_shift_in_r²SCAN_eV": 0.39, "of_which_the_change_from_the_perfect_film_eV": 0.24, "shift_with_the_hole_eV": {"r²SCAN": -0.11, "LAK": -0.15, "HSE06": -0.17}}], "other_atoms_within_4_Å": {"columns": "the atom (and its neighbours), its distance from the defect in Å, its initial-state shift in r²SCAN, and the change in that from the perfect film, in eV", "rows": ["O 165 (In3) 1.69 -0.13 0.04", "In 57 (5 O) 2.24 0.32 0.28", "In 43 (5 O) 2.42 0.75 0.36", "In 59 (6 O, was 5 O) 2.49 -0.28 -0.27", "O 131 (In3) 2.52 -0.79 -0.24", "O 135 (In4, was In3) 2.91 0.77 -0.01", "O 150 (In4) 3.14 0.73 0.15", "O 124 (In4) 3.36 -0.11 0.10", "O 84 (In4, was In3) 3.36 0.02 0.10", "O 158 (In3) 3.39 -0.29 0.20", "In 8 (6 O) 3.40 0.18 0.02", "O 89 (In3) 3.41 0.00 0.02", "In 71 (6 O) 3.67 -0.24 -0.27", "O 116 (In3) 3.76 -0.05 -0.19", "O 103 (In4) 3.76 0.24 0.19", "O 146 (In4) 3.83 -0.05 -0.12", "In 23 (6 O, was 5 O) 3.91 0.18 -0.02"]}, "initial-state_shifts_in_r²SCAN_of_the_cell's_107_O_other_than_a_hydroxyl's": {"mean_change_from_the_perfect_film_of_the_11_within_4_Å_eV": 0.02, "greatest_eV": {"here": 0.77, "at_the_same_sites_in_the_perfect_film": 0.77}, "number_over_+0.8_eV": {"here": 0, "at_the_same_sites_in_the_perfect_film": 0}}, "rough_addition_to_the_shifts_beside_the_defect_if_it_were_alone,_with_no_background_or_free_carriers,_as_a_point_charge_in_the_film's_calculated_static_permittivity_eV": -0.16, "mean_seconds_for_one_hole_on_16_vCPUs,_with_the_last_two_starting_from_r²SCAN's_orbitals": {"the start in PBEsol": 209, "r²SCAN": 316, "LAK": 502, "HSE06": 2212}, "run_times": ["r²SCAN ground state, with core levels and field gradients, in VASP, 2 runs (180 to 181 atoms): 461 to 713 s each on 16 vCPUs (AMD EPYC, Intel Xeon).", "single points with a core hole in r²SCAN, then LAK, then HSE06, in VASP, 3 runs (181 atoms): 3,042 to 3,529 s each on 16 vCPUs (Intel Xeon).", "LAK ground state, with core levels and field gradients, in VASP (181 atoms): 685 s on 16 vCPUs (Intel Xeon).", "HSE06 ground state, with core levels and field gradients, in VASP (181 atoms): 2,922 s on 16 vCPUs (Intel Xeon)."]}